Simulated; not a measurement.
{"molecule": "[MgF2]2", "what": "The cross section and rate for the ionisation of magnesium difluoride dimer by electrons, with its polarisability, in the gas", "formula": "F4Mg2", "about": "Each species is calculated as one molecule in vacuum, in its lowest form found. Molecules are chosen to fill series, and some have never been made.", "series": ["The ions of the dimer of MgX2, in the gas"], "method": {"structure": "The lowest form found of the neutral, a singlet, from starts that the learned potential OrbMol-v2 proposed. It was relaxed in ωB97X-D3(BJ), in PySCF.", "cross_section": "The binary-encounter-Bethe (BEB) model of Kim and Rudd (Phys. Rev. A 50, 3954), a formula with no fitted constant, on the binding and kinetic energies of Hartree–Fock orbitals from PySCF 2.15.1. Those are in def2-TZVP. The level with the largest share (100%) of the orbital that ωB97X-D3(BJ)'s ion lacks is moved to ωB97M-V's vertical ionisation energy, as is any that lies above that, and the others keep Hartree–Fock's energies, which are often too deep. The rates depend strongly on those levels, so they're rougher than the peak. It's the total over all the ions that a collision gives, but leaves out excitation followed by autoionisation. Orbitals of like energies are listed together. Atoms beyond Ne have that basis uncontracted, and SBKJC core potentials, after Huo and Kim (Chem. Phys. Lett. 319, 576). Ionisation from those cores is left out.", "on_G₀W₀'s_levels": "The same sum, on ωB97X-D3(BJ)'s orbitals in that basis, with their binding energies from PySCF's G₀W₀ (density-fitted, by analytic continuation), and with no level moved. Each estimates a band of the photoelectron spectrum, without spin–orbit coupling, though beyond about 20 eV a real band often breaks up into satellites. Levels that DFT puts deeper than 40 eV only keep DFT's energies, and are marked so. A level's make-up is Löwdin's, in the free atoms' orbitals.", "dipole_and_polarisability": "ωB97M-V without its VV10 term, in PySCF, with all electrons in x2c-TZVPPall and diffuse functions. The polarisability is the electronic part alone, from the dipole in small static fields."}, "checks_against_measurements": ["On 13 measured peak cross sections of main-group molecules (etchants, CO2 and halides of Si, Ga, Ge and Sn), BEB on Hartree–Fock's levels is off by a mean of 1.54 Å² (20.6%), and it misses the limits that were set beforehand (20% in values, 50% in their differences, and 85% of those with the right sign). Its mean signed error is -9.8%, and its largest is 3.71 Å². Its differences between related molecules are 38% off, and 10 of the 11 that are clearly not zero have the right sign. On those 13, BEB on G₀W₀'s levels is off by 22.7%, and misses the limits too. On 7 more (alcohols, oxides of nitrogen and C2H2), which are too few to judge, the two are off by 12.5% and 20.6%, or 16.1% and 19.5% with a rough value for SiMe4.", "The rates, and the cross sections away from the peak, aren't checked.", "On 240 measured photoelectron bands up to 20 eV, of 50 small closed-shell molecules with no metal (matched in order), G₀W₀ is off by a mean of 0.24 eV (1.6%) and at most 1.0 eV, which passes the limit of 3% that was set beforehand. On 58 measured first bands of closed shells, many with heavy atoms, G₀W₀ is off by a mean of 0.15 eV (1.3%) and at most 0.5 eV, which passes the limit of 3% that was set beforehand. Radicals' aren't checked.", "On 16 measured polarisabilities (of hydrides, halides, three metallocenes and OsO4), ωB97M-V is off by a mean of 0.31 Å³ (3.6%), which passes the limit of 6% that was set beforehand, as do its trends. It had no case like this one, so this counts as unchecked."], "doubts": ["Some of these results are doubtful; see the notes after them."], "vertical_ionisation_energy_eV": {"ωB97M-V": 13.08, "PBE0-D3(BJ)": 12.15, "r²SCAN-D4": 11.61, "B2GP-PLYP-D3(BJ)": 13.0, "CCSD(T)": 13.61}, "Hartree–Fock_orbitals_[binding_eV,kinetic_eV,electrons]": [[15.1, 79.3, 8, "moved to the ionisation energy"], [15.9, 79.4, 4], [17.7, 84.7, 4], [18.5, 78.3, 4], [19.0, 75.7, 2], [19.6, 75.3, 2], [39.8, 104.9, 4], [42.8, 104.4, 4], [714.1, 1013.4, 8]], "BEB_cross_section_Å²": {"15 eV": 0.3, "20 eV": 1.43, "30 eV": 3.9, "50 eV": 6.42, "70 eV": 7.47, "100 eV": 7.91, "200 eV": 7.15, "500 eV": 4.68, "1000 eV": 2.97}, "its_peak": {"eV": 107, "Å²": 7.92}, "BEB_rate_coefficient_for_Maxwellian_electrons_m³_per_s": {"kT = 2 eV": {"value": 4.2e-17, "with_the_methods'_highest_and_lowest_ionisation_energies": [3.2e-17, 9.5e-17]}, "kT = 3 eV": {"value": 5.5e-16, "with_the_methods'_highest_and_lowest_ionisation_energies": [4.6e-16, 9.5e-16]}, "kT = 5 eV": {"value": 5.3e-15, "with_the_methods'_highest_and_lowest_ionisation_energies": [4.7e-15, 7.4e-15]}, "kT = 10 eV": {"value": 3.7e-14, "with_the_methods'_highest_and_lowest_ionisation_energies": [3.5e-14, 4.5e-14]}}, "on_G₀W₀'s_levels": {"G₀W₀_levels_[binding_eV,kinetic_eV,electrons,make-up]": [[13.5, 79.8, 8, "98% F 2p"], [14.2, 80.4, 4, "96% F 2p"], [15.9, 86.2, 4, "99% F 2p"], [16.6, 76.9, 2, "98% F 2p"], [17.0, 80.1, 2, "99% F 2p"], [17.5, 75.2, 4, "95% F 2p"], [34.5, 105.9, 4, "96% F 2s"], [37.3, 105.2, 4, "96% F 2s"], [672.5, 1012.9, 8, "100% F 1s", "DFT's"]], "BEB_cross_section_Å²": {"15 eV": 0.255, "20 eV": 1.74, "30 eV": 4.39, "50 eV": 7.1, "70 eV": 8.19, "100 eV": 8.62, "200 eV": 7.73, "500 eV": 5.03, "1000 eV": 3.18}, "its_peak": {"eV": 104, "Å²": 8.62}, "BEB_rate_coefficient_for_Maxwellian_electrons_m³_per_s": {"kT = 2 eV": 4.2e-17, "kT = 3 eV": 6e-16, "kT = 5 eV": 6e-15, "kT = 10 eV": 4.2e-14}, "agreement": "Its first level, at 13.52 eV, is 3% above ωB97M-V's vertical ionisation energy. Its peak is 9% above that on Hartree–Fock's levels, and its rate at kT = 3 eV is 10% above theirs."}, "in_ωB97M-V": {"dipole_moment_D": 0.01, "mean_polarisability_Å³": 4.85}, "atoms_in_ωB97X-D3(BJ)_Å": "Mg 0.000 0.000 0.000; F 1.325 -0.227 -1.130; F -0.720 1.378 1.094; Mg -2.140 0.365 1.852; F -3.467 0.593 2.979; F -1.419 -1.013 0.759", "notes_on_the_results": {"doubts": ["ωB97M-V is 0.53 eV from CCSD(T) for the vertical ionisation energy, so the main value is unsure."]}, "run_times": ["ωB97X-D3(BJ) relaxations of a neutral species, with its vibrations, and its single points in four functionals and with spin–orbit coupling, and its ions at that structure, its Hartree–Fock orbitals and its dipole in small fields, in PySCF (6 atoms): 281 s on 4 vCPUs (AMD EPYC).", "ωB97X-D3(BJ) single points of a neutral and its cation, with the neutral's Hartree–Fock orbitals and G0W0 levels, in PySCF (6 atoms): 34 s on 4 vCPUs (AMD EPYC)."]}